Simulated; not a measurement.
{"formula": "Sn2O3", "space_group": "R-3", "property": "point defect", "of": {"defect": "Sn vacancy", "site": ["Sn", "6c", 0, 0, 0.1072]}, "method": {"name": "r²SCAN+rVV10 supercell at one k-point, searched from several starting structures in PBEsol, corrected for its size, and set against HSE06's band edges", "program": "VASP 6.6.1, with our DFT code for the band edges and the permittivity, and pydefect 0.10.1 for the correction", "known_error": "This sort of defect wasn't checked systematically, but donors' levels deeper than 0.1 eV were 0.4 eV from measured ones on average, and anion vacancies' 0.6 eV; formation energies were 0.5 eV off for Schottky and Frenkel pairs, nearly all in halides, and a like calculation of neutral oxygen vacancies was 0.8 eV off."}, "notes": ["Charges from +2 to −2 were calculated, in a supercell of 60 atoms whose images lie 10.6 Å apart. There, at one mean-value k-point, away from Γ, VASP relaxed 15 defect structures with PBEsol, and then, with r²SCAN+rVV10, the best at each charge that the defect held. A relaxation stops, often at its first step in the second functional, once it is predicted to gain under 4 meV more in the first or 8 meV in the second, and that gain is counted. One that runs out of steps may have up to 50 meV left. The size correction (after Kumagai and Oba) uses a static permittivity of 7.6 to 10.1 by axis. Of two sites it is on the one that is lowest at a charge of 0, by 3.30 eV in PBEsol. Its other charges were started only there, and on another site its levels may differ.", "Two or more of the vacancy's holes can bond the anions around it in many ways, and the search began from few of those. In our tests on cations' vacancies a wider one lowered some states by over 1 eV, and changed the stable charges of 25 of 38, mostly by adding a positive one low in the gap. So at the charges that hold that many holes the energy may be too high, and a stable charge or a level may be missing or wrong. Whether a charge more positive than −1 is stable isn't known, since that turns on an energy that this method can't give.", "The remaining notes are on the crystal's structure and ground state.", "The gap in r²SCAN+rVV10 is typically 20 to 30% too narrow, by our tests."], "caution": "Some of these results are doubtful; see the notes after them.", "structure": {"cell": {"a": 5.314, "c": 20.602}, "sites": [["Sn", "6c", 0, 0, 0.1072], ["Sn", "6c", 0, 0, 0.3331], ["O", "18f", 0.0009, 0.3472, 0.0541]], "relaxed_in": "r²SCAN+rVV10", "starting_structure": "a calculated one from the Open Quantum Materials Database"}, "values": {"host_band_gap_eV": 3.21, "stable_charges": [-1, -2], "further_charges_may_be_stable": true, "transition_levels": [{"charges": "-1/-2", "above_valence_band_eV": null, "below_conduction_band_eV": null}], "formation_energy_with_fermi_level_at_valence_band_top_eV": {"-1": null, "-2": 5.44}, "formation_energy_with_fermi_level_in_mid_gap_eV": 2.23, "growth_for_these_energies": {"favours_the_defect": "most", "chemical_potentials_from_elements_at_0_K_eV": {"Sn": 0.0}, "in_equilibrium_with": ["the phases into which the crystal would decompose, in its place", "elemental Sn"]}}, "ground_state": {"method": "r²SCAN+rVV10", "program": "our DFT code", "energy_above_hull_meV_per_atom": 85, "magnetic_order": "none"}, "notes_on_the_results": {"notes": ["Aligned by the mean electrostatic potential, HSE06's valence-band top lies 0.26 eV below r²SCAN+rVV10's, and its conduction-band bottom 0.31 eV above r²SCAN+rVV10's, whose gap is 2.64 eV with the supercell's settings. These values leave out spin–orbit coupling, which hardly changes the ground state's gap. Unless it is said below, a deep level stays put while those edges move, so its depth changes by that edge's shift.", "The level (−1/−2) isn't settled: at a charge of −1, its hole might trap itself in so polar a crystal, and no distortion that would trap it was calculated. It isn't known whether the defect can turn positive.", "At a charge of −2, its 3 nearest O (at first 2.14 Å away) move about 0.2 Å outwards.", "These energies put the crystal 85 meV per atom above its competing phases of other formulas, so it is taken as level with them, which narrows the chemical potentials' range or fixes them.", "These further numbers aren't settled. With a calculated band mass of 0.66 free-electron masses, a hydrogen-like model would bind the hole at a charge of −1 by roughly 0.43 eV, though it doesn't hold for so tight an orbit.", "These numbers aren't settled, and are only for information. With the Fermi level at the valence-band top, the formation energy came out at 5.08 eV or less at a charge of 0 and 5.19 eV or less at −1. A bound isn't a run's energy, but that of the next charge with a weakly bound carrier added.", "O₂ is taken as no richer than at 1000 K and 1 bar, and all else is at 0 K. With the Fermi level less than 0.49 eV below the conduction-band bottom its energy is below zero, so it would form until it had pushed the Fermi level back. No growth is in equilibrium with so unstable a crystal. Its own atoms' chemical potentials are on average 0.08 eV higher than those that are used, and one element's may be many times that, which would shift the formation energies, but not the levels.", "HSE06 often makes so wide a gap too narrow, by a few tenths of an eV or, in the widest, by over 2 eV, so levels may lie further from one edge or both than is given, and one just inside the true gap may be missed. The edges' error also passes into the formation energies of charged states, and of those with a shallow or localised carrier.", "The remaining notes are on the crystal's structure and ground state.", "Only estimates put some other structures of this formula higher, so one may still be lower. They rest partly on a stored DFT result in our DFT code's r²SCAN, shifted by a fit to the scale of our DFT code's r²SCAN+rVV10, and partly on a structure that a learned potential relaxed, and DFT didn't."]}, "run_times": {"this_property": ["Our DFT code, r²SCAN single point, 2 runs (10 atoms): 5 s (81 k-points) and 8 s (245 k-points) on 4 vCPUs (Intel Xeon).", "Our DFT code, r²SCAN single point with band energies, 4 runs (10 atoms): from 4 s (128 k-points, bands at 4 k-points) to 9 s (81 k-points, bands at 69 k-points) on 4 vCPUs, summing to 27 s.", "Our DFT code, HSE06 single point with band energies (10 atoms, 81 k-points, bands at 3 k-points): 69 s on 16 vCPUs (AMD EPYC).", "Our DFT code, r²SCAN DFPT Γ-point phonons, permittivity and Born charges with their ground state (10 atoms, 81 k-points, further k-points of its own for the field's response): 35 s on 4 vCPUs (Intel Xeon 6975P-C).", "pydefect, finite-size charge corrections, 12 runs: 2 to 3 s each on 4 vCPUs, summing to 27 s.", "Its runs, timed or not, include those on the perfect crystal, and any on an element, but not those behind its hull of competing phases."]}}